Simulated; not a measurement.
{"property": "core-level binding energies and their shifts (XPS)", "surface": "bare InP(110)", "species": "NH3 (ammonia), adsorbed whole. Its N is bonded to 1 In of the surface.", "structure_from": "r²SCAN+rVV10 in our DFT code relaxed it, after a search with a learned potential. It's the lowest structure found in which the adsorbate stays whole, and its reactions, which may lead lower, weren't searched for. In that functional it lies at -1.27 eV from the clean slab and the free adsorbate.", "series": ["Core levels after adsorption of the hydrides of C, N, O and F on bare InP(110), changing the element", "Core levels after adsorption of NHx on bare InP(110), changing the number of H", "Core levels after adsorption of NH3 on the bare (110) faces of zinc-blende semiconductors, changing the compound"], "slab": "The slab was cut from the bulk crystal, with 5 atomic layers and a bare, relaxed back. The lowest 2 are held. Here its cell has 30 In, 30 P, N and 3 H in all, on 1.47 nm², which makes 0.68 of the added species per nm².", "definition": "A binding energy is the energy that takes one electron out of that atom's core shell, with the other electrons relaxed and the nuclei held, as in the main line of an X-ray photoelectron spectrum (XPS). It counts from the clean face's vacuum level, with the substrate's own lines held where they are on the clean face, as spectra are aligned in practice. A measured spectrum counts from the sample's Fermi level, and so lies several eV lower, so it's the distances between the lines here, the substrate's included, that compare with one. A shift is this line less the other, so that a positive one is a higher binding energy. Its initial-state part is the change in the depth of the shell's Kohn–Sham level without a hole, and its final-state part is the rest, which is negative where the hole is better screened. Satellites, multiplets and vibrations are left out.", "method": "Plane-wave PAW DFT in VASP 6.6.1, in r²SCAN, HSE06 and PBEsol, all on that one structure, with a cutoff of 450 eV, real-space projectors, Gaussian smearing of 0.05 eV, a shifted 2×2 mesh, and the Coulomb kernel cut off across the vacuum. The PAW files are In_d, P_GW, N_GW and H. Each energy is the difference of two self-consistent total energies, with and without the hole (ΔSCF). The hole is spherical and has no spin, and the rest of the core is frozen. The runs have no spin. The electron leaves the slab. Our own classical correction turns the thin slab, with a hole in every cell, into a thick solid with one hole. It treats the hole as a charge in a layered dielectric (after Komsa and Pasquarello, Phys. Rev. Lett. 110, 095505, 2013), whose permittivity is the slab's own answer to a field in r²SCAN. With a hole the bands' fillings are held, with few or no empty bands, so VASP's warnings of too few bands and of their order are expected. The energy is minimised until a step gains under 3 meV, or for at most 16 steps (twice, if those still gain over 30), in PBEsol from the ground state's orbitals, and then in each other functional from the last one's. That aims at the state which grows out of the ground state, though where the hole pulls an empty level down, electrons can drift into it. HSE06 took one point of that mesh, plus r²SCAN's change from there to the whole mesh. Charges are Bader's, from critic2, and count the hole's own. They're only a rough guide to a shift, since a hole makes its atom's basin swell, and the border between two atoms of one element moves easily. So a species' gain of Bader electrons overstates what the hole draws from the slab, most of all where its atom is bonded to the surface. A bond here is a distance within about 0.4 Å of the sum of two covalent radii.", "scale": "The calculation gives only differences, so each functional is made to match one measured line of each element, which no shift depends on: N 1s at 405.52 eV in NH3 gas (as given by Jana and Herbert, 2023); In 3d5/2 at 443.9 eV from the Fermi level in indium (as given by the X-Ray Data Booklet), with HSE06 made to match r²SCAN on InMe3 gas instead; P 2p3/2 at 137.04 eV in PH3 gas (our estimate from the 136.87 eV of Perry et al., 1974, on a later calibration). ", "known_errors": "Our lab check was on bare and ended faces of Si, Ge, diamond and SiC, small organic molecules on Si and Ge, and bare III–V faces. r²SCAN missed 31 measured shifts between two lines of one element in one sample by 0.12 eV on average, or 25% of their mean size (HSE06 by 0.12 eV and PBEsol by 0.14 eV), and by 0.6 at most, and had the right sign in 24 of the 25 of 0.2 eV or more. It missed 6 distances between lines of unlike elements by 0.17 eV on average, or 0.06% (HSE06 by 0.16 eV and PBEsol by 0.24 eV), and by 0.3 at most. In a change of those from one species or surface to another it missed by 0.23 eV, or 25% of the changes' mean size. That met our own marks. It had no case like this one, with such a species on this sort of substrate, so these values' errors may be larger. The scale of In is set in a metallic crystal, and carries over to other materials less well. On such scales r²SCAN's binding energies of gases were off from measurements by -0.1 to +0.1 eV for Sn, -1.2 to -0.3 eV for Ti, -1.1 to -0.3 eV for Cr, +0.3 to +0.4 eV for Fe and +0.2 to +0.9 eV for Co (at most 0.3%), and no other element was tested. A distance between such a line and another element's has that error too, and shifts between like compounds should be surer. On the molecules by which we chose the PAW files, r²SCAN's shifts differed on average from those of all-electron PySCF, whose whole core relaxes, by 0.04 eV for N (1%; 8 molecules; 0.02 eV in the final-state part alone), 0.04 eV for In (2%; 3 molecules; 0.08 eV in the final-state part alone) and 0.25 eV for P (7%; 6 molecules; 0.10 eV in the final-state part alone). In tests on a few insulators and semiconductors, a line moved by 0.03 eV on average and 0.16 at most with the holes twice as far apart, at the same coverage (21 holes, in PBEsol); by 0.03 eV on average and 0.10 at most with a thicker slab (9 holes, in PBEsol); by 0.01 eV on average and 0.08 at most with a finer k-mesh (15 holes, in PBEsol); by 0.03 eV on average and 0.13 at most with a cutoff of 600 eV and exact projectors (9 holes, in r²SCAN). Between our thin slabs of one compound, the distance of the substrate's own lines from each other varies by up to about 0.4 eV (0.7 in SrTiO₃). No shift of a surface species from a free molecule was checked against measurements, and such a one also has the error of the face's vacuum level. The lines are for this coverage, and include the field of the species in the other cells. In three PBEsol tests outside metals, a quarter of the coverage moved a line by 0.14 to 0.37 eV, or 14 to 27% of the species' change to the vacuum level. A line also depends on its structure: bonds 0.02 Å shorter moved one molecule's Hf 4f by 0.22 eV.", "substrate": {"about": "Its own lines are of a hole on one atom near the clean slab's middle, which is only 4 Å under its outermost atoms, moved by their initial-state shifts to the mean of that element's atoms there.", "binding_energy_eV": {"In 3d5/2": {"r²SCAN": 449.21, "HSE06": 449.18, "PBEsol": 449.12}, "P 2p3/2": {"r²SCAN": 133.32, "HSE06": 133.34, "PBEsol": 133.51}}, "electronic_permittivity_in_the_slab's_middle_in_r²SCAN": 10.1, "change_of_the_vacuum_level_from_the_clean_face's_in_r²SCAN_eV": -0.47}, "lines": [{"line": "N 1s", "atom": "N1", "which_is": "N in NH3, bonded to 3 H, and to In of the surface", "atoms_like_it_with_itself": 1, "bond_lengths_ang": {"H": [1.01, 1.02, 1.02], "surface In": [2.33]}, "height_over_the_clean_face's_outermost_heavy_atom_ang": 1.2, "binding_energy_eV": {"r²SCAN": 405.14, "HSE06": 405.14, "PBEsol": 405.03}, "shifts": [{"from": "free NH3's N bonded to 3 H", "eV": {"r²SCAN": -0.38, "HSE06": -0.38, "PBEsol": -0.49}, "initial-state_part_in_r²SCAN_eV": 2.47, "final-state_part_in_r²SCAN_eV": -2.85}], "in_r²SCAN": {"bader_charge_without_and_with_the_hole_e": [-1.27, -1.28], "species'_gain_of_bader_electrons_with_the_hole": 0.3, "correction_for_the_hole's_images_already_included_eV": 2.15}}, {"line": "In 3d5/2", "atom": "In2", "which_is": "surface In bonded to 3 P, and to N of the species", "atoms_like_it_with_itself": 1, "bond_lengths_ang": {"P": [2.54, 2.54, 2.54], "species N": [2.33]}, "height_over_the_clean_face's_outermost_heavy_atom_ang": -0.5, "binding_energy_eV": {"r²SCAN": 449.25, "HSE06": 449.22, "PBEsol": 449.16}, "shifts": [{"from": "the substrate's own line", "eV": {"r²SCAN": 0.03, "HSE06": 0.04, "PBEsol": 0.04}, "initial-state_part_in_r²SCAN_eV": -0.23, "final-state_part_in_r²SCAN_eV": 0.26}], "in_r²SCAN": {"bader_charge_without_and_with_the_hole_e": [1.0, 1.16], "correction_for_the_hole's_images_already_included_eV": 1.96}}], "agreement_of_the_functionals": {"shifts_whose_sign_they_agree_on": 1, "shifts_whose_sign_they_disagree_on": 0, "other_shifts_within_0.1_eV_of_zero_in_one_or_more": 1, "their_mean_span": "0.06 eV, or 30% of the shifts' mean size"}, "clean_face's_top_atoms'_binding_energies_in_r²SCAN_eV": ["In bonded to 3 P, 0.7 Å deep: 449.51"], "structure": {"about": "In Å, with z along the outward normal. The atoms with lines are numbered, and the rest of the species and the slab's nearest atoms follow.", "cell_ang": [[12.486, 0.0, 0.0], [0.0, 11.772, 0.0], [0.0, 0.0, 21.0]], "atoms": ["N1 0.00 0.00 0.00", "In2 -0.01 1.64 -1.65", "H 0.01 0.36 0.95", "H -0.82 -0.61 -0.10", "H 0.81 -0.61 -0.11", "P -0.01 -0.05 -3.55", "P 2.06 3.03 -1.18", "P -2.08 3.03 -1.18", "P 2.07 -2.81 -1.23", "P -2.08 -2.81 -1.23"]}, "run_times": ["the ground state of a slab in VASP, in PBEsol and then r²SCAN, with its answer to a field (64 atoms): 701 s on 16 vCPUs (AMD EPYC).", "the ground state of a slab in VASP, in PBEsol and then r²SCAN and then HSE06 (64 atoms): 1,671 s on 16 vCPUs (AMD EPYC).", "a core hole of a slab in VASP, in PBEsol and then r²SCAN, 2 runs (64 atoms): 334 to 447 s each on 16 vCPUs (AMD EPYC).", "a core hole of a slab in VASP, in PBEsol and then r²SCAN and then HSE06, 2 runs (64 atoms): 905 to 951 s each on 16 vCPUs (Intel Xeon)."]}